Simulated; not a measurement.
{"what": "The least recoil energy that knocks GeH off a surface, as in sputtering and in the ion step of plasma atomic layer etching", "surface": "Si₀.₅Ge₀.₅(100)-(2×1), with one H on each dimer atom, then modified (added O: 16 in the cell, or 13.1 per nm²)", "kick": "It's given to the group GeH, led by its Ge, along the outward normal.", "series": "Other records change the material, its ending, the modifier, its coverage, the kicked atoms or the angle.", "method": "Born–Oppenheimer molecular dynamics in plane-wave PAW DFT, with r²SCAN in VASP, a cutoff of 400 eV and no dipole correction. It has a shifted 2×2 mesh, Gaussian smearing of 0.08 eV, whose free energy it follows, and the PAW files Ge, H, O and Si.", "search": "The kicked atoms are given one common velocity, and the rest start still, at 0 K. Velocity Verlet moves them on VASP's forces, with no thermostat and a time step that keeps each move under about 0.1 Å. As bonds stretch, the electrons are solved again from spin-polarised starts, and a lower state is taken. A trial near the threshold then goes back to about where that state became the lower. The energy that it still gains is added to the outward motion of the kicked atoms and their ligands. A trial ends once the leading atom has turned back, or has come clear, with whatever it carries, by 2.5 Å more than the covalent radii's sum and at least 4 Å, or by 0.8 Å less once it's over the whole slab and pulled by under 0.2 eV/Å. One that does neither in 1.6 ps or 700 steps, or that nears the slab's next image, counts as not leaving. One that is clear counts as leaving if it has energy to spare. That is its kinetic energy along the normal, less the binding that remains and the numerical drift of the total energy, of which a hot molecule, or one with atoms that weren't kicked, is charged only its rise's share. The binding comes from the slab and the fragment calculated apart, each neutral and as it stands. Kicks are tried until one that takes it off and one that doesn't lie within 6%. That assumes that a stronger kick never does less, which can fail where the atom runs into others or can take them with it.", "limits": "This is one site and one direction, and counts only the first flight. What leaves is taken to be neutral, and the electrons stay in their lowest state that was found. Their total spin is free to change, which a real flight may be too quick for, and would then cost more. There are no vibrations, which would spread the threshold, and no spin–orbit coupling, which would lower it for a heavy open-shell atom. It isn't the ion energy at which sputtering begins, since an ion passes on only part of its energy, and that has to be turned outwards.", "check_against_measurements": "Three thresholds in r²SCAN were checked against electron-beam damage. A threshold's largest part is the energy to free an atom, which was checked by 24 elements' cohesive energies, without zero-point or spin–orbit terms. In r²SCAN those are a mean of 0.36 eV (6%) off, and the differences between elements 0.51 eV (25%), of which 94% have the right sign. The three thresholds meet the marks that were set beforehand, and those differences miss theirs, of 20%. Neither check has a surface of this sort, so it's unchecked.", "slab": "Ge₂₈H₂₄O₁₆Si₂₈, over 122 Å². The slab was cut from the bulk crystal, with 7 atomic layers and an H-capped back. The lowest 2 layers and their H are held. Of the surface before its modification: The alloy is one random arrangement, with each layer half Ge and every dimer Si–Ge, whereas Ge gathers at a real face. The modified layer is the lowest, in r²SCAN+rVV10 in our DFT code, of those that learned potentials proposed after 17,257 trial structures. A plasma leaves a layer that is less ordered, and often thicker. Its lattice is r²SCAN+rVV10's, from our DFT code. Its free atoms were relaxed in r²SCAN in VASP, to a largest force of 0.04 eV/Å.", "threshold_in_r²SCAN": {"no_threshold": "The search was stopped unfinished, for want of computing time. A kick of 17.42 eV took the Ge off, as GeHOSi(OH)₂. One of 15.2 eV didn't."}, "the_kicked_atoms": {"about": "In r²SCAN, before the kick. Bonds are judged by distance, up to 1.25 times the covalent radii's sum, but none is counted between a compound's cations, and only one for an H on a non-metal. Bader's charges scatter by about 0.1 e between like atoms, and divide a bond between the host's own atoms unreliably.", "kicked_mass_Da": 73.6, "depth_of_the_Ge_under_the_highest_atom_Å": 3.53, "bonds_to_the_rest_Å": {"Ge–Ge": [2.51, 2.54], "Ge–O": [1.81]}, "bonds_within_the_group_Å": {"Ge–H": [1.54]}, "in_the_way": "Going straight, a kicked Ge would pass 1.35 Å from O 94. They're 1.81 Å apart at rest, and their covalent radii sum to 1.86. That atom is carried off too.", "Bader_charges_e": {"the_kicked_Ge": 0.89, "the_whole_group": 0.62, "mean_of_the_atoms_that_hold_it": {"Ge": 0.23, "O": -1.44}}, "the_slab's_gap_on_these_k_points_eV": 1.45}, "frozen_removal_energy": {"about": "The energy to take the kicked atoms far away with every atom frozen, theirs and the slab's, as single points on the r²SCAN structure. The slab and the free atoms are each neutral, and each the lowest that a few starting spins led to. The other methods start from r²SCAN's electronic states, and only rVV10 has long-range dispersion. Nothing relaxes, so it's more than a desorption energy.", "eV": {"r²SCAN": 6.74, "r²SCAN+rVV10": 6.93, "PBEsol": 6.76, "RPBE": 5.6, "HSE06": 6.86}, "the_methods": "agree that it costs energy", "spread_eV": 1.34, "spread_%_of_r²SCAN's": 19.8, "moments_in_r²SCAN_μB": {"free GeH": 1, "the slab that is left": 1.0}}, "trials_in_r²SCAN": [{"kick_eV": 9.73, "outcome": "the Ge turned back", "after_fs": 280, "steps_calculated": 198, "highest_rise_of_the_group's_centre_Å": 6.03, "gained_by_changes_of_spin_state_eV": 0.02, "drift_of_the_total_energy_%_of_the_kick": 4.2}, {"kick_eV": 12.16, "outcome": "the Ge turned back", "after_fs": 272, "steps_calculated": 209, "highest_rise_of_the_group's_centre_Å": 6.36, "gained_by_changes_of_spin_state_eV": 0.03, "drift_of_the_total_energy_%_of_the_kick": 3.9}, {"kick_eV": 15.2, "outcome": "the Ge turned back", "after_fs": 234, "steps_calculated": 185, "highest_rise_of_the_group's_centre_Å": 6.94, "gained_by_changes_of_spin_state_eV": 0.02, "drift_of_the_total_energy_%_of_the_kick": 1.6}, {"kick_eV": 17.42, "outcome": "GeHOSi(OH)₂ leaves", "after_fs": 263, "steps_calculated": 222, "highest_rise_of_the_group's_centre_Å": 8.54, "kinetic_energy_along_the_normal_eV": 1.93, "binding_that_remains_eV": 0.24, "spare_eV": 1.71, "gained_by_changes_of_spin_state_eV": 0.02, "drift_of_the_total_energy_%_of_the_kick": -0.3}, {"kick_eV": 23.56, "outcome": "GeH leaves", "after_fs": 124, "steps_calculated": 111, "highest_rise_of_the_group's_centre_Å": 7.62, "kinetic_energy_along_the_normal_eV": 11.13, "binding_that_remains_eV": 0.36, "spare_eV": 10.78, "gained_by_changes_of_spin_state_eV": 0.03, "drift_of_the_total_energy_%_of_the_kick": 0.0}], "the_slowest_flight_that_left": {"about": "In r²SCAN, after the kick of 17.42 eV. The rise, the kinetic energy and the pull are along the normal, for the centre of mass of the kicked atoms with any ligands that hung on them, less any that have broken away. Their moment is that within the PAW spheres, which hold only part of it.", "columns": ["fs", "rise_Å", "kinetic_energy_eV", "the_cell's_potential_energy_eV", "pull_back_eV_per_Å", "moment_μB"], "rows": [[7.75, 0.51, 15.41, 1.6, 6.7, 0.0], [16.16, 1.02, 12.76, 2.74, 3.41, 0.0], [25.24, 1.53, 11.56, 3.74, 1.39, 0.07], [33.99, 2.01, 11.16, 4.72, 0.57, 0.04], [43.5, 2.52, 10.84, 4.79, 0.79, 0.03], [52.77, 3.01, 10.29, 4.62, 1.46, 0.04], [63.05, 3.53, 9.38, 5.08, 2.04, 0.04], [73.49, 4.03, 8.22, 5.81, 2.47, 0.0], [83.99, 4.5, 7.11, 6.17, 2.2, 0.0], [96.38, 5.01, 5.96, 6.79, 2.4, 0.0], [109.69, 5.51, 4.71, 7.7, 2.43, 0.02], [124.69, 6.01, 3.71, 8.84, 1.75, 0.11], [142.69, 6.53, 2.85, 9.96, 1.5, 0.17], [161.05, 7.0, 2.15, 10.04, 1.62, 0.19], [184.83, 7.5, 1.32, 10.24, 1.54, 0.2], [218.17, 8.01, 0.58, 10.35, 1.09, 0.17], [261.1, 8.51, 0.6, 10.17, -0.16, 0.01]], "hardest_pull_eV_per_Å": 6.7, "at_a_rise_of_Å": 0.51, "as_GeHOSi(OH)₂_comes_clear": {"angle_from_the_normal_deg": 40, "kinetic_energy_of_its_sideways_motion_eV": 1.39, "kinetic_energy_of_its_rotation_and_vibration_eV": 2.53, "kinetic_energy_of_the_slab_eV": 1.3, "largest_move_of_an_atom_of_the_slab_Å": 2.4}}, "tests_of_the_method": {"The frozen removal energy in r²SCAN on a Γ-centred 3×3 mesh": {"eV": 6.73, "difference_eV": 0.0, "difference_%": 0.0}}, "structure": {"about": "In Å, with atoms counted from 0.", "cell": [[11.067, 0.0, 0.0], [0.0, 11.067, 0.0], [0.0, 0.0, 27.6]], "symbols": ["Si", "Si", "Ge", "Si", "Ge", "Si", "Ge", "Ge", "Ge", "Si", "Ge", "Si", "Si", "Si", "Ge", "Ge", "H", "H", "H", "H", "H", "H", "H", "H", "H", "H", "H", "H", "H", "H", "H", "H", "Si", "Ge", "Ge", "Si", "Ge", "Si", "Si", "Ge", "Si", "Ge", "Si", "Ge", "Si", "Ge", "Ge", "Si", "Ge", "Si", "Si", "Ge", "Si", "Ge", "Ge", "Si", "Si", "Ge", "Ge", "Ge", "Si", "Si", "Si", "Ge", "Si", "H", "O", "H", "O", "O", "O", "H", "H", "O", "O", "O", "O", "O", "O", "Ge", "Si", "Si", "Ge", "Si", "Ge", "Ge", "H", "H", "O", "H", "O", "O", "H", "O", "O", "O"], "positions": [[8.3, 5.533, 2.959], [0.0, 8.3, 2.959], [8.3, 0.0, 2.959], [0.0, 2.767, 2.959], [2.767, 5.533, 2.959], [5.533, 8.3, 2.959], [2.767, 0.0, 2.959], [5.533, 2.767, 2.959], [9.683, 4.15, 4.343], [1.383, 6.917, 4.343], [9.683, 9.683, 4.343], [1.383, 1.383, 4.343], [4.15, 4.15, 4.343], [6.917, 6.917, 4.343], [4.15, 9.683, 4.343], [6.917, 1.383, 4.343], [7.483, 4.721, 2.046], [9.133, 6.326, 2.044], [0.831, 9.102, 2.049], [10.237, 7.505, 2.044], [7.467, 10.225, 2.018], [9.121, 0.841, 2.006], [10.257, 1.954, 2.036], [0.807, 3.582, 2.037], [3.584, 6.371, 2.0], [1.93, 4.685, 2.029], [6.342, 9.119, 2.042], [4.724, 7.488, 2.036], [1.928, 10.234, 2.017], [3.598, 0.842, 2.015], [6.372, 3.599, 2.017], [4.704, 1.916, 2.021], [0.06, 5.529, 5.738], [2.706, 8.32, 5.686], [11.059, 0.012, 5.729], [2.757, 2.778, 5.714], [5.542, 5.517, 5.712], [8.272, 8.295, 5.677], [5.531, 11.091, 5.768], [8.356, 2.725, 5.816], [1.512, 4.222, 7.129], [4.161, 7.015, 7.066], [1.333, 9.655, 7.071], [4.112, 1.41, 7.186], [6.921, 4.135, 7.089], [9.627, 6.892, 7.042], [6.953, 9.691, 7.13], [9.69, 1.259, 7.217], [2.809, 5.668, 8.537], [5.664, 8.201, 8.455], [2.857, 10.785, 8.404], [5.516, 2.946, 8.62], [8.281, 5.456, 8.407], [10.909, 8.389, 8.455], [8.233, 11.135, 8.662], [0.425, 3.134, 8.913], [4.179, 9.376, 9.734], [6.811, 1.525, 10.069], [9.658, 4.222, 9.899], [1.092, 6.891, 9.854], [9.612, 9.71, 9.988], [2.127, 1.453, 10.792], [5.043, 0.74, 11.45], [8.346, 2.834, 11.364], [0.738, 10.399, 12.264], [9.27, 1.938, 12.212], [5.359, 0.707, 13.036], [5.416, -0.195, 13.409], [3.701, 1.659, 11.156], [1.33, 11.921, 12.066], [0.064, 10.263, 13.733], [-0.65, 10.858, 13.977], [0.211, 5.276, 12.503], [-0.211, 1.771, 8.271], [1.91, 9.286, 12.224], [4.808, -0.781, 10.947], [1.463, 2.809, 10.171], [1.955, 0.365, 9.616], [8.412, 8.924, 10.773], [4.68, 4.93, 9.999], [7.967, 7.544, 11.505], [5.918, 7.624, 13.827], [6.647, 6.496, 9.787], [10.583, 5.821, 11.311], [2.719, 8.074, 11.106], [3.78, 5.984, 12.095], [2.793, 5.134, 12.926], [7.578, 3.763, 12.326], [9.358, 6.772, 11.865], [4.2, 9.048, 14.201], [5.077, 9.034, 13.801], [6.373, 7.364, 15.363], [6.598, 6.467, 15.625], [7.202, 7.905, 12.877], [5.084, 6.35, 13.298], [-0.401, 10.24, 11.101]], "held_atoms": [0, 1, 2, 3, 4, 5, 6, 7, 8, 9, 10, 11, 12, 13, 14, 15, 16, 17, 18, 19, 20, 21, 22, 23, 24, 25, 26, 27, 28, 29, 30, 31], "kicked_atoms": [85, 86], "direction_of_the_kick": [0, 0, 1], "moves_of_over_0.2_Å_by_the_end_of_the_trial_at_17.42_eV": {"Ge 34": [-0.01, -0.09, 0.22], "Ge 39": [0.11, -0.18, 0.04], "Ge 41": [-0.11, -0.1, 0.17], "Si 42": [-0.08, -0.19, 0.27], "Ge 46": [-0.14, -0.15, 0.08], "Si 47": [-0.16, -0.24, 0.21], "Ge 48": [-0.29, 0.0, 0.28], "Si 49": [-0.16, -0.07, 0.2], "Ge 51": [-0.01, -0.15, -0.29], "Ge 53": [-0.1, -0.1, 0.42], "Ge 54": [-0.23, -0.23, 0.17], "Si 56": [-0.07, 0.13, 0.21], "Ge 59": [-0.22, -0.08, 0.63], "Si 60": [-0.41, -0.07, 0.44], "Si 61": [-0.21, 0.09, -0.02], "Si 62": [-0.13, 0.21, 0.02], "Si 64": [-0.39, 0.41, 0.2], "H 65": [-0.23, -0.09, -0.01], "O 66": [-0.03, 0.62, -0.04], "H 67": [-0.36, 2.37, -0.05], "O 68": [-0.27, -0.02, 0.14], "O 69": [-0.43, 0.33, -0.08], "O 70": [-0.03, 0.78, 0.28], "H 71": [0.36, -0.54, 0.59], "H 72": [-0.24, -0.28, 0.38], "O 73": [-0.33, -0.07, 0.28], "O 74": [-0.45, 0.37, -0.01], "O 75": [-0.02, 0.14, 0.21], "O 78": [-0.22, -0.36, 0.18], "Ge 79": [-0.06, -0.25, -0.4], "Si 80": [-0.16, -0.28, 0.37], "Si 81": [0.44, -0.08, 3.49], "Ge 82": [-0.1, -0.12, 0.14], "Si 83": [-0.24, -0.16, 0.45], "Ge 84": [-0.33, 0.35, 0.23], "Ge 85": [2.89, 1.9, 8.55], "H 86": [5.42, 3.23, 7.42], "O 88": [-0.15, -0.19, 0.51], "H 89": [0.54, -1.93, 1.49], "O 90": [-0.11, -1.93, 2.85], "O 91": [0.57, 1.85, 1.97], "H 92": [0.93, 2.97, 0.95], "O 93": [-0.32, -0.11, 0.11], "O 94": [1.2, 1.01, 5.69], "O 95": [-0.58, 0.05, 0.54]}}, "run_times": ["r²SCAN relaxation in VASP (96 atoms): 1,753 s on 32 vCPUs (AMD EPYC).", "single point in VASP (r²SCAN), 6 runs (88 to 96 atoms): 96 to 1,887 s each on 32 vCPUs (AMD EPYC, Intel Xeon).", "single points of a free atom or molecule in VASP, in several spin states (r²SCAN), 3 runs (2 to 8 atoms): 49 to 63 s each on 16 vCPUs (AMD EPYC).", "a leg of a r²SCAN trajectory in VASP, 29 runs (96 atoms): 2,124 to 5,264 s each on 32 vCPUs (AMD EPYC, Intel Xeon).", "single points in VASP (r²SCAN, r²SCAN+rVV10, PBEsol, RPBE), 2 runs (94 to 96 atoms): 158 to 569 s each on 32 vCPUs (AMD EPYC, Intel Xeon).", "single points of a free atom or molecule in VASP, in several spin states (r²SCAN, r²SCAN+rVV10, PBEsol, RPBE) (2 atoms): 66 s on 16 vCPUs (AMD EPYC).", "r²SCAN single point in VASP, with Bader's charges by critic2 (96 atoms): 160 s on 32 vCPUs (Intel Xeon).", "single points in VASP (r²SCAN, HSE06), 2 runs (94 to 96 atoms): 2,006 to 4,078 s each on 32 vCPUs (AMD EPYC).", "single points of a free atom or molecule in VASP, in several spin states (r²SCAN, HSE06) (2 atoms): 61 s on 16 vCPUs (AMD EPYC)."]}